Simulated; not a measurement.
{"formula": "LiHfIrSi", "space_group": "F-43m", "property": "refractive index and optical absorption", "method": {"name": "r²SCAN by independent particles, moved to HSE06's gap, without excitons, local fields, phonons or spin–orbit coupling", "program": "dft", "known_error": "In our tests on 54 crystals with direct gaps over 1.2 eV, it missed the refractive index measured below the gap by 3% on average, while Abbe numbers were about a quarter too high, and absorption near the edge was often only half the measured."}, "notes": ["The onsets share the error of HSE06's gap. In our tests on nine compounds of Pd, Pt or Ir without moments, none an oxide, fluoride or chloride, HSE06 missed the measured gap by 0.3 eV on average, either way.", "The remaining notes are on the crystal's structure and ground state.", "In an intermetallic compound, boride, carbide or silicide of a transition metal, the gap in r²SCAN can be too wide as well as too narrow."], "caution": "Some of these results are doubtful; see the notes after them.", "structure": {"cell": {"a": 6.149}, "sites": [["Li", "4a", 0, 0, 0], ["Hf", "4c", 0.25, 0.25, 0.25], ["Ir", "4b", 0.5, 0.5, 0.5], ["Si", "4d", 0.75, 0.75, 0.75]], "relaxed_in": "r²SCAN", "starting_structure": "a calculated one from the Open Quantum Materials Database"}, "values": {"refractive_index_at_long_wavelengths": 3.67, "electronic_permittivity": 13.5, "refractive_index_at_589_nm": 4.12, "abbe_number": null, "onset_of_direct_absorption_at_1_per_μm_eV": 3.04, "onset_above_band_gap_eV": 0.58, "onset_of_direct_absorption_at_10_per_μm_eV": 3.08, "direct_absorption_at_589_nm_per_μm": 0, "efficiency_of_an_ideal_solar_cell_0.5_μm_thick_by_direct_absorption_percent": 3.2}, "ground_state": {"method": "r²SCAN", "program": "dft", "energy_above_hull_meV_per_atom": 0, "magnetic_order": "none"}, "notes_on_the_results": {"notes": ["Every transition is moved up by 0.45 eV, which makes the least direct gap 3.04 eV, as in HSE06. The band gap in HSE06 is 2.46 eV, and without phonons nothing is absorbed between the two.", "The transition across r²SCAN's least direct gap, at W, is allowed: its Kane energy 2|p|²/m is 1.73 eV, as a mean over polarisations.", "Up to 10 eV, the mean ε₂, smoothed by 0.1 eV, has peaks of 37 at 4.0 eV and 21 at 5.9 eV.", "The index rises by 0.4492 from 656 to 486 nm, for an Abbe number of 6.9, which doesn't count, since with phonons the crystal would absorb some of that light across its indirect gap.", "Sunlight (AM1.5G) offers 6.8 mA/cm² above the band gap of 2.46 eV, of which a film 500 nm thick on a mirror, with no reflection at its front, absorbs 1.7 by direct transitions. With only the radiative loss of a perfect absorber with that gap, a film's efficiency would be 3.2%. With so indirect a gap a real film also absorbs with a phonon's help, as silicon does, and could be far more efficient.", "Spin–orbit coupling, which is left out, narrows the least direct gap by 0.20 eV, and may move the onsets by as much."]}, "run_times": {"this_property": ["HSE06 single point with band energies (4 atoms, 6×6×6 k-mesh, bands at 3 k-points): 13 s on 16 vCPUs (Intel Xeon).", "r²SCAN single point with independent-particle optics (4 atoms, 7×7×7 k-mesh, 49 bands, k·p interpolation between the k-points): 21 s on 4 vCPUs (Intel Xeon).", "r²SCAN single point with independent-particle optics (4 atoms, 7×7×7 k-mesh, 1 k-point for the optics, 18 empty bands): 9 s on 4 vCPUs (Intel Xeon).", "Together these used 5.5 vCPU-minutes."]}}